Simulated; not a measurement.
{"formula": "K2OsCOBr5", "space_group": "Pnma", "property": "a calculation that gave no result", "of": {"calculation": "magnetocrystalline anisotropy", "settings": {"functional": "r2SCAN", "self-consistent": true}}, "method": {"name": "magnetocrystalline anisotropy, for the crystal as relaxed in r²SCAN+rVV10", "program": "dft"}, "notes": ["The remaining notes are on the crystal's structure and ground state.", "A measured crystal that otherwise matches it is reported with a distortion to a lower symmetry, which the calculated one lacks.", "Without a U, the gap in r²SCAN+rVV10 of a compound with moments on an open d shell can be several times too narrow.", "With spin–orbit coupling a gap in r²SCAN+rVV10 is usually too narrow, so it needn't be nearer the real one than the gap without.", "The magnetic orders were compared without spin–orbit coupling, which is strong on Os, and can change which is lowest.", "r²SCAN+rVV10 can choose the wrong magnetic order, or give one to a crystal that really has none."], "caution": "The crystal's structure or ground state is in some doubt; see the notes after the results.", "structure": {"cell": {"a": 13.989, "b": 10.606, "c": 7.234}, "sites": [["K", "8d", 0.1423, 0.001, 0.1715], ["Os", "4c", 0.1135, 0.25, 0.6854], ["C", "4c", 0.0185, 0.25, 0.513], ["O", "4c", 0.4637, 0.25, 0.1063], ["Br", "4c", 0.0041, 0.25, 0.9623], ["Br", "4c", 0.2322, 0.25, 0.4251], ["Br", "4c", 0.2586, 0.25, 0.9112], ["Br", "8d", 0.1141, 0.014, 0.6941]], "relaxed_in": "r²SCAN+rVV10", "starting_structure": "a measured one from the Crystallography Open Database"}, "ground_state": {"method": "r²SCAN+rVV10", "program": "dft", "energy_above_hull_meV_per_atom": 0, "magnetic_order": "antiferromagnetic"}, "notes_on_the_results": {"notes": ["The anisotropy is not settled, since in a self-consistent run the spins cant by 29°, so that the order is no longer collinear. The finest k-mesh has 16 points, with a smearing of 0.05 eV.", "The remaining notes are on the crystal's structure and ground state.", "The crystal's relaxation began in space group Pna2_1 with 40 atoms in the primitive cell, and ended within 0.03 Å of the higher symmetry of space group Pnma.", "The ground state's band edges weren't searched for again with spin–orbit coupling, so its gap with that may be too wide."]}, "run_times": {"this_calculation": ["r²SCAN single point with force-theorem magnetic anisotropy, stopped by an error (40 atoms, 16 k-points, spin-polarised): 11 min on 16 vCPUs (AMD EPYC).", "r²SCAN single point (40 atoms, 16 k-points, spin-polarised): 1.8 min on 16 vCPUs (AMD EPYC).", "pymatgen, Ewald sums of magnetic dipoles: 1 s on 4 vCPUs (AMD EPYC).", "r²SCAN+SOC single point, 3 runs (40 atoms, 16 k-points): 7.6 to 14 min each on 16 vCPUs (AMD EPYC), summing to 30 min.", "r²SCAN+SOC single point (40 atoms, 16 k-points): 34 min on 32 vCPUs (Intel Xeon).", "Together these used 29 vCPU-hours."]}}